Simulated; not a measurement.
{"formula": "Rb2MoO4", "space_group": "Pnma", "property": "lattice thermal conductivity", "of": {"temperature_K": 300}, "method": {"name": "harmonic phonons by finite displacements in r²SCAN", "program": "Our DFT code for the forces and phonopy 4.13 for the interpolation, with our own scripts for the force constants and sums", "known_error": "In our tests of r²SCAN, 11 of 136 crystals with a measured structure had an imaginary mode, and in 7 crystals whose lowest mode was at 20i to 73i cm⁻¹, VASP's lay within 9 cm⁻¹ of it."}, "notes": ["Wavevectors q are in the reciprocal axes of the conventional cell.", "The remaining notes are on the crystal's structure and ground state.", "A real form can lie above another if it is made at high pressure or temperature. DFT can also misrank two forms, as r²SCAN puts rutile above anatase, and hcp Co above bcc.", "In a wide-gap oxide of Ti, V, Nb, Ta, Mo or W, the gap in r²SCAN is typically 0 to 15% below the measured edge of absorption, by our tests."], "caution": "Some of these results are doubtful; see the notes after them.", "values": {"conductivity_W_per_m_K": null}, "structure": {"cell": {"a": 8.115, "b": 6.341, "c": 11.11}, "sites": [["Rb", "4c", 0.0006, 0.25, 0.2078], ["Rb", "4c", 0.3364, 0.25, 0.925], ["Mo", "4c", 0.282, 0.25, 0.5806], ["O", "4c", 0.1892, 0.25, 0.4357], ["O", "4c", 0.4985, 0.25, 0.5678], ["O", "8d", 0.2154, 0.0222, 0.6586]], "relaxed_in": "r²SCAN", "starting_structure": "a calculated one from the Materials Project"}, "ground_state": {"method": "r²SCAN", "program": "our DFT code", "energy_above_hull_meV_per_atom": 7, "magnetic_order": "none"}, "notes_on_the_results": {"notes": ["No conductivity was calculated, since the Boltzmann equation needs every phonon to be real.", "There are imaginary modes at 5 of the 8 wavevectors that were calculated. The lowest calculated mode is 37i cm⁻¹ at q = (1/2, 0, 0). It has 80% of its kinetic energy on O and 17% on Rb. O moves furthest. So the crystal would distort at 0 K, unless zero-point motion prevents it. Heat can make such a structure stable, which harmonic phonons can't show.", "The remaining notes are on the crystal's structure and ground state.", "The crystal lies 7 meV per atom above another structure of this formula, a measured one (COD 2107023) in space group C2/m."]}, "run_times": {"this_property": ["Our DFT code, r²SCAN single point (28 atoms, 32 k-points): 27 s on 4 vCPUs (AMD EPYC).", "Our DFT code, r²SCAN single point, 109 runs: from 9 s (28 atoms, 32 k-points) to 73 s (56 atoms, 16 k-points) on 16 vCPUs, summing to 48 min.", "Our DFT code, r²SCAN DFPT permittivity and Born charges with their ground state (28 atoms, 18 k-points, further k-points of its own for the field's response): 3.5 min on 4 vCPUs (AMD EPYC 7R43).", "phonopy, phonon spectrum and thermal properties from given force constants (28 atoms): 6 s on 4 vCPUs (AMD EPYC).", "phonopy, phonon density of states from given force constants (28 atoms): 2 s on 4 vCPUs (AMD EPYC).", "Together these used 13 vCPU-hours."]}}